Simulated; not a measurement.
{"formula": "Y5Zr3Ni16As12", "space_group": "P-62m", "property": "phonon-limited electrical resistivity", "method": {"name": "Harmonic phonons and their coupling to the electrons by linear response in PBEsol, without spin–orbit coupling, and then the Boltzmann equation, whose result our own script scales to the converged plasma energy", "program": "dft", "known_error": "In our tests on 16 compounds, which were without spin–orbit coupling, it gave 0.45 to 1.6 times the measured resistivities, and typically 0.75 times."}, "notes": ["The mesh of phonons stands for a supercell 12 Å wide. The electrons' smearing of 0.4 eV, with which the phonons were calculated, can hide a weak charge-density wave. For the sums over the Fermi surface, the phonons and their coupling were interpolated onto a much denser mesh.", "The resistivity that is given without an axis is the inverse of the conductivity's mean over directions, the mean free path is a mean too, and the plasma energy a root mean square.", "In our tests on 19 superconductors, which were without spin–orbit coupling, λ in PBEsol missed the value inferred from experiment by a factor of 1.4 on average.", "It's in PBEsol since the DFT code's linear response in r²SCAN, as we've set it up, could have outlasted the time that we give a run."], "caution": "Some of these results are doubtful; see the notes after them.", "values": {"resistivity_300K_microohm_cm": 190, "resistivity_by_axis_300K_microohm_cm": {"a": 590, "c": 80}, "resistivity_rise_300K_percent_per_K": 0.36, "resistivity_77K_microohm_cm": 29, "resistivity_of_8nm_wire_along_best_of_three_axes_300K_microohm_cm": 89, "current_weighted_mean_free_path_300K_nm": 2.1, "drude_lifetime_300K_fs": 11, "electronic_thermal_conductivity_by_wiedemann_franz_300K_W_per_m_K": 3.9, "plasma_energy_eV": 1.5, "plasma_energy_by_axis_eV": {"a": 0.85, "c": 2.4}, "root_mean_square_fermi_speed_1e6_m_per_s": 0.15, "states_of_both_spins_at_fermi_level_per_eV_per_atom": 0.58, "electron_phonon_coupling_lambda": 0.38, "transport_electron_phonon_coupling": 0.41, "phonon_energy_below_which_half_of_the_transport_coupling_lies_meV": 17, "phonon_energy_below_which_half_of_the_resistivity_at_77K_lies_meV": 15}, "structure": {"cell": {"a": 12.68, "c": 3.914}, "sites": [["Y", "2c", "1/3", "2/3", 0], ["Y", "3g", 0.1857, 0, 0.5], ["Zr", "3f", 0.5671, 0, 0], ["Ni", "1a", 0, 0, 0], ["Ni", "3g", 0.7247, 0, 0.5], ["Ni", "6j", 0.1847, 0.8079, 0], ["Ni", "6k", 0.1204, 0.4855, 0.5], ["As", "3f", 0.3582, 0, 0], ["As", "3f", 0.8219, 0, 0], ["As", "6k", 0.1734, 0.6962, 0.5]], "relaxed_in": "r²SCAN", "starting_structure": "a calculated one from the Materials Project"}, "ground_state": {"method": "r²SCAN", "program": "dft", "energy_above_hull_meV_per_atom": 0, "magnetic_order": "none"}, "notes_on_the_results": {"notes": ["The values aren't for the structure given, but for the one to which it relaxes again in PBEsol, where its volume is 2.1% smaller.", "The density of states is averaged over much less than 0.1 eV, and a mean over that range differs from it.", "In μΩ cm, the resistivity is 1207 times the transport coupling, λ_tr, over the square of the plasma energy in eV, times 0.96 for how fully 300 K excites the phonons, and times 0.92 for the rest: the current favours the states that scatter least, and the bands change within kT of the Fermi level. The rise with temperature and the value at 77 K are by Ziman's formula, which at 77 K lay 10 to 80% above the full Boltzmann equation in our tests.", "The mean free path is so short that a real crystal's resistivity would begin to saturate, below the value given. The wire is a square one along c, the best of three directions at right angles, whose walls scatter every electron diffusely. Wires in other directions may differ: in our two tests on cubic metals, they gave up to 7% more in NiAl, and about twice as much in ReO₃.", "The mean free path isn't scaled to the converged plasma energy, and its convergence with the mesh for the Fermi surface wasn't checked. With an eighth of the points on the mesh for the Fermi surface, the resistivity comes out 1% lower, and the wire's differs by 1%. The density of states on the mesh for the Fermi surface is 5% above the converged one, so λ is probably about as much too high. The figure that is given for the states at the Fermi level is the converged one, and not the mesh's. The phonons' own mesh wasn't refined. The phonons were calculated directly at none of the wavevectors that would double the primitive cell, so an instability there could be missed."]}, "run_times": {"this_property": ["PBEsol single point (36 atoms, 24 k-points): 26 s on 4 vCPUs (AMD EPYC).", "PBEsol single point (36 atoms, 208 k-points): 33 s on 16 vCPUs (AMD EPYC).", "PBEsol relaxation (36 atoms, 90 k-points, 5 steps): 41 s on 16 vCPUs (AMD EPYC).", "PBEsol DFPT electron–phonon coupling with its ground state, Boltzmann resistivity and Eliashberg equations (36 atoms, 81 k-points, 3-point q-mesh, 1,536-point fine k- and q-mesh): 2.0 h on 60 vCPUs (Intel Xeon).", "Together these used 120 vCPU-hours."]}}